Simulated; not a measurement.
{"formula": "Zr2PtAl3", "space_group": "R-3m", "property": "magnetic moments under pressure", "method": {"name": "r²SCAN, from cells of slightly less and more volume with the shape and atoms relaxed, at 0 K", "program": "dft", "known_error": "In our tests of r²SCAN on three strongly magnetic metals, the net moment's fall with pressure was within 12% of the measured one in two of them, but three times too small in YFe₂, and in 29 crystals whose d ln m/d ln V was 1 or more, another meta-GGA found no magnetic order in half, and typically differed by a factor of two in the rest."}, "notes": ["The values leave out spin–orbit coupling."], "caution": "The crystal's structure or ground state is in some doubt; see the notes after the results.", "structure": {"cell": {"a": 5.313, "c": 12.693}, "sites": [["Zr", "6c", 0, 0, 0.3742], ["Pt", "3a", 0, 0, 0], ["Al", "9d", 0.5, 0, 0.5]], "relaxed_in": "r²SCAN", "starting_structure": "a calculated one from the Alexandria database"}, "values": {"log_moment_slope_with_log_volume": 2.32, "hydrostatic_bulk_modulus_GPa": 146}, "ground_state": {"method": "r²SCAN", "program": "dft", "energy_above_hull_meV_per_atom": 0, "magnetic_order": "antiferromagnetic"}, "notes_on_the_results": {"notes": ["With 2% less and more volume (steps of 0.02 in ln V), and the shape and atoms relaxed, in the same magnetic order, the pressure changes by +3.03 and −2.79 GPa, which is a bulk modulus of 146 GPa. Each 1% of volume changes a by 0.35% and c by 0.30%.", "The integral of the spin density's size, which is 0.24 μB per atom, changes by −4.76% when squeezed and by +4.50% when stretched, so d ln m/d ln V is 2.32.", "The remaining notes are on the crystal's structure and ground state.", "Only some starts reach its moments, and DFT often gives such a metal moments that the real one lacks, so this one's may not be real."]}, "run_times": {"this_property": ["r²SCAN relaxation in a fixed cell, 5 runs (12 atoms, 500 k-points, spin-polarised): from 8 s to 24 s (both of those: 1 step) on 16 vCPUs (AMD EPYC), summing to 58 s."]}}